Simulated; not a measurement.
{"material": "amorphous Sn₅₃Zn₂₂Si₁₅In₁₀ oxide", "family": "amorphous oxide semiconductors", "design": {"base": "Sn", "second": "In", "second_percent": 10, "third": "Zn", "third_percent": 22, "fourth": "Si", "fourth_percent": 15}, "nominal_atomic_percent": {"In": 3.66, "O": 63.37, "Si": 5.49, "Sn": 19.41, "Zn": 8.06}, "method": "One cell of this glass, which learned potentials quenched from the melt and DFT then relaxed. One cell's values scatter about the glass's. Springs kept the hot anions from pairing. So fast a quench leaves more disorder than a real glass has, and the composition may really crystallise or unmix. VASP then calculated the cells in r²SCAN+rVV10 at one k-point, without spin. A cell counts as relaxed if no force is over 0.15 eV/Å. A learned potential proposes how the ions follow a strain or a field, and directions in which it slides are pinned. That can leave one cell's modulus a fifth too high. The moduli are Voigt's averages, an upper bound. Neighbours are counted within 1.32 times the cation's usual distance to its three nearest anions, and their means are over the cations. The mean bond length averages each kind of bond's median. The formation energy is from the elements' crystals and molecules, whose runs had their own cutoff and k-meshes, with no correction. The electrons' responses are plain r²SCAN's. ε∞ is from our DFT code, by perturbation theory on a 3×3×3 mesh, with the cells as VASP had relaxed them. The ions' part of κ is VASP's, with Born charges from a finite field at one k-point. The spectrum is VASP's, of independent electrons on a 3×3×3 mesh, with the empty bands raised by HSE06's shift. Tauc's line is fitted where α is 30,000 to 200,000 per cm, and no gap is given where it ends well below the cells' lowest transitions. The index is at 633 nm, from our DFT code's ε∞, with that spectrum's dispersion.", "check_against_measurements": {"summary": "Against measurements on dense films and bulk glasses of oxides and oxynitrides, this method's mean error, and its root-mean-square error in a change, were: density 1% low and 5% (45 cases); Young's modulus 18% low and 21% (29 cases); index 1% high and 3% (34 cases); dielectric constant κ 3% low and 37% (76 cases); Tauc gap 13% low and 23% (31 cases, and 1 with no value). Over amorphous materials of all sorts, they were 1% high and 2% for 50 bond lengths, and 1% high and 13% for 53 coordination numbers. No formation energy or thermal conductivity was compared. Those cases had ε∞ from VASP's finite field at one k-point, so the index and κ with our DFT code's ε∞ haven't been compared with measurements.", "properties": {"density": {"bar": "met", "least_change_taken_as_resolved": "12%"}, "Young's modulus": {"bar": "missed, with an error in a change of 21% (23% among films), against a bar of 11% and 64% for predicting no change", "least_change_taken_as_resolved": "26%"}, "refractive index": {"bar": "missed, with an error in a change of 4.1% among films, against a bar of 3.5% and 19% for predicting no change", "least_change_taken_as_resolved": "7%"}, "dielectric constant κ": {"bar": "missed, with an error in a change of 37% (45% among films), against a bar of 15% and 90% for predicting no change", "least_change_taken_as_resolved": "57%"}, "mean bond length": {"bar": "missed, with an error in a change of 2.7% among films, against a bar of 2% and 22% for predicting no change", "least_change_taken_as_resolved": "4%"}, "mean coordination number": {"bar": "missed, with an error in a change of 13% (15% among films), against a bar of 10% and 69% for predicting no change", "least_change_taken_as_resolved": "17%"}}}, "atoms_in_the_cell": {"In": 4, "O": 64, "Si": 5, "Sn": 20, "Zn": 8}, "density_g_per_cm3": 5.833, "youngs_modulus_gpa": 114.785, "mean_coordination": 5.297, "mean_bond_length_angstrom": 2.02, "formation_energy_ev_per_atom": -1.901, "static_dielectric_constant": 12.497, "refractive_index": 2.015, "bulk_modulus_gpa": 110.333, "shear_modulus_gpa": 43.263, "electronic_dielectric_constant": 3.897, "hse06_gap_between_levels_at_gamma_ev": 2.7, "failures": [], "structure_from_the_learned_potential": {"cubic_cell_side_angstrom": 10.901, "positions_angstrom": {"In": [[3.044, 5.032, 10.565], [10.024, 8.771, 3.714], [3.563, 3.606, 5.489], [2.342, 7.487, 1.815]], "O": [[3.836, 8.065, 3.258], [2.087, 3.09, 7.006], [10.314, 10.708, 3.203], [2.218, 1.414, 9.703], [7.067, 1.004, 4.558], [4.563, 0.09, 9.104], [7.308, 1.427, 7.15], [10.541, 0.444, 0.13], [6.215, 0.705, 0.109], [9.698, 2.67, 3.376], [8.069, 5.269, 10.388], [8.35, 5.156, 2.584], [7.972, 2.256, 9.518], [3.638, 3.251, 0.673], [2.996, 5.735, 4.948], [1.788, 8.933, 8.798], [0.44, 5.119, 3.6], [2.325, 10.862, 2.887], [10.866, 9.837, 6.955], [6.564, 3.618, 1.088], [7.414, 9.962, 8.91], [1.015, 9.027, 0.914], [5.072, 4.813, 6.551], [1.016, 4.075, 9.958], [10.768, 1.793, 8.525], [7.252, 4.143, 7.904], [6.144, 6.446, 1.425], [7.445, 7.936, 10.54], [8.297, 10.143, 0.574], [3.937, 8.874, 0.687], [6.485, 7.936, 4.629], [7.76, 5.627, 5.959], [8.077, 7.789, 7.478], [5.137, 5.394, 9.844], [1.693, 7.912, 6.283], [2.411, 10.568, 6.893], [6.345, 10.103, 2.356], [9.845, 3.423, 0.421], [8.597, 9.86, 4.992], [0.998, 7.881, 3.413], [9.76, 8.98, 9.559], [4.971, 8.044, 9.105], [9.838, 2.336, 5.9], [5.949, 10.102, 6.532], [5.299, 2.568, 9.252], [10.84, 6.458, 8.722], [4.828, 1.815, 6.03], [9.862, 4.321, 8.209], [4.676, 10.414, 4.297], [1.937, 2.632, 4.332], [0.297, 5.119, 6.175], [4.138, 0.91, 1.508], [1.858, 6.749, 10.841], [10.076, 6.683, 0.471], [9.716, 7.167, 5.135], [6.902, 3.327, 5.407], [5.872, 5.57, 3.935], [7.929, 1.338, 2.077], [1.218, 2.001, 1.511], [4.8, 7.478, 6.645], [4.339, 3.317, 3.403], [8.456, 7.788, 2.703], [2.759, 5.488, 8.51], [3.525, 5.683, 1.652]], "Si": [[1.433, 9.246, 7.169], [6.43, 1.831, 5.775], [8.308, 9.253, 10.133], [6.658, 4.531, 6.454], [7.178, 0.166, 1.288]], "Sn": [[0.676, 10.847, 1.711], [2.894, 2.171, 2.556], [8.113, 6.648, 1.061], [6.6, 3.997, 9.864], [8.491, 3.224, 1.898], [5.195, 4.751, 2.172], [1.13, 4.615, 7.917], [0.475, 7.998, 10.111], [6.254, 8.512, 7.657], [0.438, 2.119, 10.472], [6.629, 9.933, 4.501], [4.048, 1.557, 10.498], [10.066, 5.088, 10.143], [0.106, 3.494, 4.644], [7.875, 6.47, 4.154], [1.059, 6.547, 4.891], [4.603, 6.965, 4.737], [6.498, 0.867, 8.995], [9.054, 2.52, 7.771], [4.15, 9.96, 2.42]], "Zn": [[5.379, 7.471, 0.011], [4.449, 6.124, 8.031], [3.564, 9.355, 9.62], [9.116, 0.985, 4.275], [9.22, 9.095, 6.72], [4.092, 10.835, 6.094], [1.654, 1.294, 7.738], [9.374, 6.231, 7.126]]}}, "structure_relaxed_by_dft": {"cubic_cell_side_angstrom": 10.878, "positions_angstrom": {"In": [[3.032, 5.014, 10.539], [10.005, 8.765, 3.749], [3.563, 3.596, 5.49], [2.33, 7.467, 1.804]], "O": [[3.823, 8.041, 3.251], [2.092, 3.067, 6.997], [10.29, 10.696, 3.219], [2.218, 1.407, 9.699], [7.041, 1.004, 4.53], [4.543, 0.09, 9.054], [7.303, 1.421, 7.12], [10.508, 0.443, 0.139], [6.18, 0.691, 0.09], [9.675, 2.664, 3.367], [8.059, 5.267, 10.357], [8.339, 5.144, 2.581], [7.952, 2.241, 9.504], [3.646, 3.244, 0.677], [2.992, 5.708, 4.946], [1.775, 8.92, 8.768], [0.476, 5.087, 3.559], [2.317, 10.835, 2.893], [10.838, 9.822, 6.909], [6.555, 3.612, 1.08], [7.396, 9.949, 8.88], [1.022, 9.02, 0.901], [5.072, 4.816, 6.541], [1.021, 4.068, 9.941], [10.743, 1.773, 8.514], [7.249, 4.122, 7.885], [6.136, 6.434, 1.429], [7.426, 7.923, 10.51], [8.274, 10.125, 0.569], [3.923, 8.862, 0.683], [6.475, 7.917, 4.626], [7.762, 5.611, 5.94], [8.039, 7.758, 7.476], [5.123, 5.385, 9.827], [1.69, 7.884, 6.259], [2.402, 10.545, 6.869], [6.323, 10.073, 2.349], [9.819, 3.419, 0.415], [8.572, 9.839, 5.01], [0.988, 7.86, 3.397], [9.738, 8.971, 9.517], [4.948, 8.031, 9.094], [9.819, 2.329, 5.891], [5.941, 10.093, 6.526], [5.278, 2.569, 9.221], [10.809, 6.455, 8.689], [4.818, 1.82, 6.03], [9.852, 4.304, 8.194], [4.657, 10.384, 4.299], [1.939, 2.613, 4.326], [0.299, 5.084, 6.143], [4.134, 0.901, 1.512], [1.862, 6.739, 10.795], [10.067, 6.677, 0.473], [9.712, 7.135, 5.129], [6.896, 3.325, 5.382], [5.863, 5.552, 3.929], [7.89, 1.341, 2.066], [1.218, 2.009, 1.518], [4.772, 7.483, 6.63], [4.352, 3.301, 3.406], [8.447, 7.788, 2.699], [2.756, 5.467, 8.478], [3.503, 5.664, 1.658]], "Si": [[1.427, 9.223, 7.136], [6.417, 1.833, 5.752], [8.287, 9.242, 10.103], [6.655, 4.526, 6.437], [7.147, 0.165, 1.28]], "Sn": [[0.665, 10.829, 1.723], [2.899, 2.17, 2.553], [8.102, 6.647, 1.058], [6.586, 3.991, 9.842], [8.472, 3.214, 1.892], [5.183, 4.737, 2.164], [1.13, 4.594, 7.891], [0.472, 7.99, 10.084], [6.225, 8.498, 7.647], [0.437, 2.114, 10.46], [6.613, 9.91, 4.491], [4.051, 1.544, 10.479], [10.054, 5.086, 10.119], [0.114, 3.478, 4.625], [7.857, 6.46, 4.138], [1.06, 6.519, 4.866], [4.591, 6.946, 4.729], [6.473, 0.87, 8.951], [9.036, 2.516, 7.76], [4.133, 9.934, 2.425]], "Zn": [[5.357, 7.466, 0.025], [4.439, 6.126, 8.021], [3.538, 9.339, 9.596], [9.103, 0.986, 4.312], [9.178, 9.091, 6.761], [4.086, 10.812, 6.1], [1.652, 1.275, 7.732], [9.366, 6.24, 7.101]]}}, "run_times": ["r²SCAN response to a field in our DFT code, 4 runs (98 to 101 atoms): 26 to 32 s each on one H100."]}